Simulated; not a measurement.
{"formula": "MgNb2Ir3", "space_group": "P4/mmm", "property": "electric field gradients and quadrupole couplings", "method": {"name": "r²SCAN", "program": "dft", "known_error": "These runs use's own PAW data, which differ from the ground state's."}, "notes": ["The gradients are for atoms at rest. Vzz is the tensor's principal value of largest size. A coupling is the size of eQVzz/h, for the isotope's tabulated quadrupole moment Q (Stone, IAEA, INDC(NDS)-0833, 2021). A site's number counts its element's sites in the structure's order.", "Spin–orbit coupling is left out, which can move the gradients at and beside Ir. In our tests it moved some heavy elements' by next to nothing, and Bi's in Bi₂Se₃ by over half."], "caution": "Some of these results are doubtful; see the notes after them.", "values": {"sites": {"Mg": {"Vzz_1e21_V_per_m2": 0.08, "asymmetry": 0.0, "isotope": "25Mg", "quadrupole_coupling_size_MHz": 0.377, "highest_NQR_line_MHz": 0.113}, "Nb": {"Vzz_1e21_V_per_m2": 0.24, "asymmetry": 0.0, "isotope": "93Nb", "quadrupole_coupling_size_MHz": 1.83, "highest_NQR_line_MHz": 0.305}, "Ir1": {"Vzz_1e21_V_per_m2": 5.24, "asymmetry": 0.0, "Vzz_axis": "along c", "isotope": "191Ir", "quadrupole_coupling_size_MHz": 103, "highest_NQR_line_MHz": 51.7}, "Ir2": {"Vzz_1e21_V_per_m2": 13.2, "asymmetry": 0.0, "Vzz_axis": "along c", "isotope": "191Ir", "quadrupole_coupling_size_MHz": 260, "highest_NQR_line_MHz": 130}}}, "structure": {"cell": {"a": 2.948, "c": 10.786}, "sites": [["Mg", "1a", 0, 0, 0], ["Nb", "2g", 0, 0, 0.324], ["Ir", "1d", 0.5, 0.5, 0.5], ["Ir", "2h", 0.5, 0.5, 0.1642]], "relaxed_in": "r²SCAN", "starting_structure": "a calculated one from the Alexandria database"}, "ground_state": {"method": "r²SCAN", "program": "dft", "energy_above_hull_meV_per_atom": 36, "magnetic_order": "none"}, "notes_on_the_results": {"notes": ["At Ir1, a coarser mesh of k-points changes the gradient by 6%.", "By Löwdin's projections in the DFT code, Ir1's d orbitals hold 7.94 electrons, and dxy + dx²−y² − (dxz + dyz)/2 − dz² is −0.08, with z along the axis of Vzz; Ir2's d orbitals hold 8.15 electrons, and dxy + dx²−y² − (dxz + dyz)/2 − dz² is −0.06, with z along the axis of Vzz. These counts move charge from anions to cations, so they compare only between sites with like neighbours, and to about 0.03 electron. A positive imbalance makes Vzz more positive, but uneven p orbitals, which aren't counted, often outweigh it.", "The gradient at Ir1 and Ir2 is less sure than the known error says.", "At Mg and Nb, a coarser mesh of k-points may change the gradient by up to a quarter, or by 0.04 × 10²¹ V/m² where it is small."]}, "run_times": {"this_property": ["r²SCAN single point with electric field gradients (6 atoms, 4,232 k-points): 19 s on 4 vCPUs (AMD EPYC).", "r²SCAN single point with electric field gradients on a coarser k-mesh as a check (6 atoms, 1,936 k-points): 24 s on 4 vCPUs (Intel Xeon).", "r²SCAN single point (6 atoms, 972 k-points): 16 s on 4 vCPUs (AMD EPYC).", "Together these used 3.9 vCPU-minutes."]}}